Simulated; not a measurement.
{"formula": "La2Mg3", "space_group": "P4/mmm", "property": "magnetic moments under pressure", "method": {"name": "r²SCAN, from cells of slightly less and more volume with the shape and atoms relaxed, at 0 K", "program": "dft", "known_error": "In our tests of r²SCAN on three strongly magnetic metals, the net moment's fall with pressure was within 12% of the measured one in two of them, but three times too small in YFe₂, and in 29 crystals whose d ln m/d ln V was 1 or more, another meta-GGA found no magnetic order in half, and typically differed by a factor of two in the rest."}, "caution": "The crystal's structure or ground state is in some doubt; see the notes after the results.", "structure": {"cell": {"a": 3.91, "c": 19.6}, "sites": [["La", "2g", 0, 0, 0.1917], ["La", "2g", 0, 0, 0.3955], ["Mg", "1a", 0, 0, 0], ["Mg", "1d", 0.5, 0.5, 0.5], ["Mg", "2h", 0.5, 0.5, 0.0831], ["Mg", "2h", 0.5, 0.5, 0.2934]], "relaxed_in": "r²SCAN", "starting_structure": "a calculated one from the Alexandria database"}, "values": {"log_moment_slope_with_log_volume": 4.83, "hydrostatic_bulk_modulus_GPa": 33.6}, "ground_state": {"method": "r²SCAN", "program": "dft", "energy_above_hull_meV_per_atom": 53, "magnetic_order": "ferrimagnetic", "kind_of_order_is_decided_in_this_method": false}, "notes_on_the_results": {"notes": ["With 2% less and more volume (steps of 0.02 in ln V), and the shape and atoms relaxed, in the same magnetic order, the pressure changes by +0.69 and −0.65 GPa, which is a bulk modulus of 33.6 GPa. Each 1% of volume changes a by 0.34% and c by 0.32%.", "The integral of the spin density's size, which is 0.10 μB per atom, changes by −11.18% when squeezed and by +8.14% when stretched, so d ln m/d ln V is 4.83. The net moment changes by +0.020 and −0.011 μB per formula unit.", "The remaining notes are on the crystal's structure and ground state.", "The magnetic order is undecided, since the lowest states are too close to rank with confidence. DFT often gives a metal weak moments that the real one lacks, so this one's may not be real."]}, "run_times": {"this_property": ["r²SCAN relaxation in a fixed cell, 5 runs (10 atoms, 324 k-points, spin-polarised): from 21 s (2 steps) to 57 s (3 steps) on 16 vCPUs, summing to 3.1 min."]}}